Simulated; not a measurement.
{"fragment": "Ni(CO)2", "formula": "NiC2O2", "face": "NiSi₂(111)", "about": "Part of a network of reactions for the thermal atomic layer deposition of NiSi2 on itself. The slab was cut from the crystal at rev-vdW-DF2's lattice (a = 5.437 Å), and is 10.9 Å thick, with its lowest 50% of atoms held and Si outermost. In rev-vdW-DF2 it had the lowest surface energy of 18 endings of 9 low-index faces that aren't polar, each in its smallest cell, at chemical potentials midway between those of the film's equilibria with its two neighbouring solids. In rev-vdW-DF2's tests of this slab with Cl, CO and an adatom, a finer k-mesh than the energies' moved an energy of adsorption by up to 0.02 eV (2.5%), a wider cell (where the site was the same) by 0.009 eV (1.1%), and more held layers by 0.01 eV (1.2%), where the percentages are of those energies' mean size.", "method": "Plane-wave PAW DFT. rev-vdW-DF2 made the structures and vibrations, from starts that learned potentials proposed, and r²SCAN+rVV10, optB88-vdW and RPBE are single points on those structures. optB88-vdW is close kin to rev-vdW-DF2, so their agreement shows little, and RPBE has no dispersion, so it binds large fragments too weakly. A star marks what is adsorbed. Each fragment is alone in its cell on a clean face, where a film that grows is crowded and rough. Energies are electronic, with no zero-point energy unless they say so. The slab is Ni36Si72, with its lowest 54 atoms held, in a cell of 1.15 nm² by 27.5 Å, with a dipole correction. Its k-mesh is 2×2 shifted for structures and 3×3 shifted for energies, which are extrapolated from a Gaussian smearing of 0.2 eV. Each energy had a search for lower electronic states. rev-vdW-DF2's also tested for a magnet, and the other methods have spin only where it found one. Free molecules and solids were relaxed in rev-vdW-DF2 too, in cells and meshes of their own, and each method has one cutoff for them and the slab. Atoms count as bonded within 1.22 times the sum of their covalent radii plus 0.1 Å, and hollows of different stacking aren't told apart. Wavenumbers are with the slab held still, so by the reduced mass the stretch of a bond to one of its atoms is too low, by up to about half where that atom is much the lighter.", "search": "The learned potential PET-MAD relaxed 112 starts, which were made by docking it at random sites. It then tried 96 changes to the lowest. Another learned potential relaxed 144 more starts. DFT relaxed 5 of the proposed structures.", "known_errors": ["Against 9 binding energies of H, O and small molecules on Ru, Rh and Ir, derived from measurements, the mean absolute error was 0.33 eV (29% of the mean size) in rev-vdW-DF2, 0.49 (43%) in r²SCAN+rVV10, 0.33 (29%) in optB88-vdW and 0.29 (25%) in RPBE. In rev-vdW-DF2, all of them were too strong. RPBE's error is mostly that of NH₃ and two alkanes, which it binds too weakly or not at all. In rev-vdW-DF2, 7 differences between them of over 0.2 eV (0.61 on average) were 25% off, and 100% had the right sign. So rev-vdW-DF2 missed our pass mark (0.2 eV and 25%, with differences under 50% off and 85% right in sign). Trends between faces are barely tested. No measured case had a halogen, a precursor or a large ligand, or was on Mo or a compound.", "In all 26 whole reactions that were checked against tabulated enthalpies (of metal halides, carbonyls and RuO₄), all four methods put the way from the gaseous precursor to the film too far uphill, by a mean 1.6 to 1.9 eV a molecule (47% to 57% of the mean size). Their spread doesn't show this error, and how it's shared among the steps is unknown.", "A random 75 early fragments were searched again, about three times as hard and from another seed. In rev-vdW-DF2 that found a state over 0.1 eV lower (3% of a mean formation energy) in 6 of them, by at most 0.8 eV. The larger ones among them had had about 50 to 65 starts on PET-MAD, where later ones have 112."], "formation_energy_eV": {"reaction": "Ni(solid) + 2 CH4(g) + 2 H2O(g) → Ni(CO)2* + 6 H2(g)", "rev-vdW-DF2": 2.98, "r²SCAN+rVV10": 3.52, "optB88-vdW": 2.75, "RPBE": 3.41, "range": "0.77 eV, 24% of their mean size (0.77 eV without RPBE)", "signs": "agree"}, "in_rev-vdW-DF2": {"bonded": "Ni to 1 Ni and 3 Si", "bonds_to_the_slab_Å": {"Ni1–Si(s)": [2.44, 2.55, 2.55], "Ni1–Ni(s)": [2.44]}, "own_bonds_Å": {"Ni1–C2": 1.78, "C2–O3": 1.15, "Ni1–C4": 1.78, "C4–O5": 1.15}, "bader_charge_e": -0.21, "bader_charges_e": {"Ni1": 0.21, "C2": 0.9, "O3": -1.11, "C4": 0.9, "O5": -1.11}, "work_function_eV": {"clean": 4.74, "with_it": 5.0}, "d_band_centre_of_the_bonded_atoms_when_clean_eV": -2.67, "largest_move_of_a_slab_atom_Å": 0.24, "wavenumbers_cm-1": "26 45 56 83 85 121 170 311 349 400 481 494 497 1986 2008", "structure_Å": "Ni1 0.00 0.00 1.47; C2 -0.56 -1.35 2.48; O3 -0.81 -2.22 3.20; C4 0.85 1.18 2.50; O5 1.43 1.85 3.23; Ni(s) -0.07 0.04 -0.97; Si(s) -1.89 -0.98 0.07; Si(s) -0.09 2.13 0.06; Si(s) 1.75 -1.01 0.11"}, "run_times": ["a search for a fragment's poses with the learned potential PET-MAD (113 atoms): 1,304 s on 16 vCPUs (AMD EPYC).", "relaxations with a learned potential, and not DFT (113 atoms): 33 s on one shared H100.", "rev-vdW-DF2 relaxation of a slab, 6 runs (108 to 113 atoms): 33 to 290 s each on 16 vCPUs (AMD EPYC).", "rev-vdW-DF2 single point on a slab, with a search for lower electronic states, 3 runs (108 to 113 atoms): 26 to 366 s each on 16 vCPUs (AMD EPYC).", "r²SCAN+rVV10 single point on a slab, with a search for lower electronic states, 2 runs (108 to 113 atoms): 128 to 180 s each on 16 vCPUs (AMD EPYC).", "optB88-vdW single point on a slab, with a search for lower electronic states, 2 runs (108 to 113 atoms): 47 to 64 s each on 16 vCPUs (AMD EPYC).", "RPBE single point on a slab, with a search for lower electronic states, 2 runs (108 to 113 atoms): 45 to 46 s each on 16 vCPUs (AMD EPYC).", "rev-vdW-DF2 force constants of an adsorbate by finite differences in the DFT code (113 atoms): 481 s on 16 vCPUs (AMD EPYC)."]}